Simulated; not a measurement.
{"material": "amorphous SiO₂/largely crystalline HfO₂ with an oxide layer of 75% Li and 25% Al", "family": "dipole layers between amorphous silica and largely crystalline hafnia", "design": {"dopant": "Al", "codopant": "Li", "share": 75}, "added_cations_1e14_per_cm2": {"Al": 1.81, "Li": 5.44}, "method": "Learned potentials made this structure. NEP89 quenched the two films, and PET-MAD relaxed them, and then, with every mass set to 25 u, melted the middle of the stack at 5000 K, held it at 3200 K for 4.5 ps, cooled it to 1400 K in 9 ps and then to 100 K, and relaxed it. r²SCAN at 500 eV (PAW, Γ point, dipole correction) then relaxed it for up to 12 steps, towards 0.12 eV/Å. Atoms tagged 0 stayed where the potentials put them, and those tagged 2 moved as one body. The undoped stacks' and crystalline oxides' values were calculated beforehand in the DFT code, with the same PAW files. A threshold shift is the vacuum step of a blank, which is the same stack with a layer of HfO₂, less this stack's.", "check_against_measurements": "This method missed its check: for six elements, differences between mean shifts were 0.32 V off, where 0.25 was allowed and predicting no change gives 0.44. That supports a large change's direction, and not its size. The other quantities are unchecked. Measured with Al alone, in other stacks: +40 mV for each 10¹⁴/cm² (Suarez-Segovia et al., IEEE Electron Device Letters), and +0.12 V for 0.56 nm of its oxide (Zheng et al., IEEE Transactions on Electron Devices, 2022). No measured shift was compared for Li.", "limits": "There is no silicon channel, gate metal or fixed charge, and the layer was put at the interface by hand. The potentials have no explicit long-range electrostatics. PET-MAD's energies favour large dipoles more than r²SCAN's do, so it probably exaggerates differences between layers. The slab's free faces can set its gap. The melt's height is fixed by an assumed volume for each oxide, which the added thickness mostly repeats.", "note": "This is one small glass. Its step scatters from glass to glass by 0.6 to 1.2 V, depending on the layer, so only the mean of many is a prediction. A state's shares are as the DFT code divides it among the atoms, and another division would give other shares.", "zero_of_the_shifts": "The blank only adds HfO₂ to HfO₂, which should shift nothing, yet its vacuum step lies 0.26 ± 0.05 V from that of the stack with no layer, for an unknown cause. So the zero of these shifts is unsure by about that much, and those from the blank were mostly more negative than the measured ones.", "threshold_shift_of_all_cells_V": {"mean": -0.633, "standard_error": 0.081, "cells": 126, "mean_from_the_stack_with_no_layer": -0.372}, "r2SCAN": {"vacuum_step_hafnia_less_silica_eV": -1.097, "slab_gap_eV": 4.014, "highest_filled_state_shares": {"Si": 0.01, "O": 0.94, "Hf": 0.03, "Al": 0.01, "Li": 0.0}, "lowest_empty_state_shares": {"Si": 0.0, "O": 0.39, "Hf": 0.6, "Al": 0.0, "Li": 0.0}, "threshold_shift_V": -0.735, "largest_force_left_eV_per_angstrom": 0.112, "dopants": {"Al": {"effective_coordination_number": 4.45, "oxygen_bond_angstrom": 1.833, "share_of_its_oxygens_on_Si": 0.3, "share_of_its_oxygens_on_Hf": 0.9}, "Li": {"effective_coordination_number": 2.75, "oxygen_bond_angstrom": 1.881, "share_of_its_oxygens_on_Si": 0.31, "share_of_its_oxygens_on_Hf": 0.77}}, "Si_O_Si_bridges": 41, "oxygens_on_one_Si": 15, "O_O_bonds": 0}, "structure_from_the_learned_potentials": {"cell_angstrom": [10.5, 10.5, 28.0], "elements": "Si O O O O Si O Si O O O O O O O O Si O O O O Si Si O Si Si Si Si O O O O O O O O O Si O O O Si Si O O O Si O Si Si Si Si O O Si O O O O O O O Si Si O O Si Si O Si O O Hf O O O Hf O O Hf O Hf Hf Hf O O O Hf Hf Hf O O O O O O O O O O O Hf O Hf Hf O O O Hf Hf O Hf O Hf O O O O O Hf Hf O O O O O Hf O O O O Hf Hf O Hf O O O O O O O Hf Hf Al Li O O Li Li O Li Li Al Li O O O", "tags": "11111001100110100000000001110111011111111100100110011011011010110000000121211111112121121212121212212222112111111121222221222111221221112222122211111111111111", "positions_angstrom": [[10.293, 7.12, 12.06], [5.827, 3.442, 11.122], [1.115, 5.052, 15.763], [9.679, 6.882, 10.536], [3.848, 0.027, 10.414], [8.188, 0.898, 6.986], [1.486, 5.811, 5.338], [4.065, 0.154, 12.012], [0.812, 5.873, 12.336], [5.612, 6.841, 7.334], [10.018, 4.666, 8.597], [8.102, 3.421, 9.711], [1.265, 5.017, 18.316], [2.063, 1.444, 7.958], [8.753, 9.201, 10.475], [3.98, 1.221, 6.009], [5.26, 0.381, 6.58], [0.76, 6.857, 7.653], [5.217, 0.581, 8.18], [10.128, 4.132, 6.09], [8.543, 2.496, 7.313], [6.962, 6.324, 8.133], [1.515, 7.2, 6.247], [6.756, 0.891, 6.174], [4.861, 9.972, 9.288], [3.878, 7.573, 12.838], [9.152, 2.326, 10.322], [8.609, 3.672, 12.81], [9.312, 0.175, 6.012], [2.744, 4.211, 12.225], [7.823, 4.808, 11.884], [3.207, 6.785, 11.59], [3.102, 7.544, 6.46], [9.115, 6.932, 13.168], [7.257, 6.045, 14.577], [2.785, 0.656, 12.826], [6.248, 9.724, 10.081], [3.322, 3.97, 13.739], [1.247, 10.419, 10.237], [10.302, 1.811, 9.324], [6.488, 5.424, 9.429], [5.86, 2.629, 12.538], [1.259, 4.335, 6.051], [4.125, 8.691, 8.595], [1.727, 5.499, 9.913], [7.865, 5.227, 7.267], [2.407, 1.551, 6.327], [7.36, 2.628, 13.216], [7.706, 6.359, 17.655], [0.943, 5.465, 8.474], [9.067, 4.085, 7.346], [7.734, 10.307, 9.885], [9.352, 4.25, 14.077], [0.387, 9.993, 7.877], [8.285, 7.662, 10.173], [7.128, 9.783, 15.648], [1.448, 0.438, 5.631], [8.126, 1.113, 10.723], [4.882, 3.423, 13.608], [7.754, 7.709, 8.565], [9.629, 2.892, 11.779], [8.077, 10.421, 8.332], [7.033, 4.352, 10.501], [2.127, 5.531, 11.476], [0.643, 8.482, 5.694], [5.111, 9.277, 6.255], [0.287, 9.986, 6.253], [4.492, 8.036, 7.138], [2.027, 2.975, 5.594], [0.948, 0.635, 8.878], [1.867, 4.512, 7.554], [0.396, 7.416, 15.175], [8.496, 9.782, 21.124], [0.414, 2.649, 17.598], [4.615, 9.776, 22.61], [5.738, 9.993, 18.061], [9.888, 1.016, 18.447], [7.113, 8.806, 13.302], [0.73, 10.103, 18.15], [2.926, 0.888, 14.838], [7.152, 7.192, 11.176], [5.724, 9.002, 14.584], [0.661, 1.021, 22.221], [4.888, 4.387, 18.523], [7.381, 1.034, 20.841], [8.864, 5.066, 16.873], [3.946, 4.614, 16.758], [5.912, 1.028, 22.235], [2.023, 3.747, 17.024], [3.253, 6.266, 21.13], [3.393, 9.746, 18.967], [1.806, 9.768, 22.648], [8.446, 7.487, 16.678], [4.615, 6.27, 22.612], [2.74, 8.101, 17.136], [1.808, 6.266, 22.649], [5.82, 2.583, 18.179], [7.06, 6.282, 22.662], [1.81, 2.767, 22.648], [3.511, 5.418, 14.455], [4.665, 4.526, 20.647], [0.663, 8.019, 22.226], [4.661, 1.024, 20.649], [0.662, 4.519, 22.224], [5.428, 5.748, 15.374], [4.703, 0.166, 14.79], [4.618, 2.778, 22.604], [8.756, 2.799, 19.034], [7.566, 9.338, 17.488], [4.552, 8.063, 18.379], [1.674, 10.063, 15.484], [4.524, 1.083, 18.491], [6.612, 7.582, 18.272], [9.903, 4.423, 18.52], [9.908, 1.033, 20.637], [3.37, 2.949, 18.902], [9.912, 8.027, 20.642], [4.665, 8.018, 20.652], [9.865, 9.782, 22.595], [5.912, 4.528, 22.237], [8.498, 6.282, 21.13], [4.403, 9.088, 12.449], [7.383, 8.03, 20.844], [7.061, 2.78, 22.657], [7.058, 9.78, 22.654], [8.763, 9.77, 19.049], [9.424, 5.997, 15.121], [8.585, 6.057, 19.024], [2.134, 1.019, 20.833], [9.867, 6.277, 22.603], [5.058, 7.53, 16.055], [8.496, 2.783, 21.126], [3.251, 9.77, 21.131], [3.143, 0.991, 17.004], [2.166, 6.803, 15.629], [2.577, 2.944, 14.775], [9.91, 4.53, 20.641], [2.139, 8.017, 20.84], [7.383, 4.535, 20.846], [2.135, 4.518, 20.835], [6.394, 5.331, 17.254], [9.869, 2.778, 22.597], [5.914, 8.026, 22.239], [3.251, 2.77, 21.126], [7.28, 7.1, 12.941], [1.926, 8.871, 10.768], [3.972, 6.251, 18.965], [8.5, 0.85, 17.056], [7.535, 2.397, 17.653], [1.07, 8.882, 14.034], [0.586, 8.498, 12.179], [10.344, 9.947, 11.315], [8.066, 0.766, 15.214], [2.18, 9.856, 17.251], [10.428, 8.592, 18.961], [5.282, 6.942, 13.414], [2.84, 7.87, 14.035], [5.341, 1.132, 12.275]]}, "structure_after_r2SCAN": {"cell_angstrom": [10.5, 10.5, 28.0], "elements": "Si O O O O Si O Si O O O O O O O O Si O O O O Si Si O Si Si Si Si O O O O O O O O O Si O O O Si Si O O O Si O Si Si Si Si O O Si O O O O O O O Si Si O O Si Si O Si O O Hf O O O Hf O O Hf O Hf Hf Hf O O O Hf Hf Hf O O O O O O O O O O O Hf O Hf Hf O O O Hf Hf O Hf O Hf O O O O O Hf Hf O O O O O Hf O O O O Hf Hf O Hf O O O O O O O Hf Hf Al Li O O Li Li O Li Li Al Li O O O", "tags": "11111001100110100000000001110111011111111100100110011011011010110000000121211111112121121212121212212222112111111121222221222111221221112222122211111111111111", "positions_angstrom": [[10.346, 7.173, 12.015], [5.842, 3.515, 11.134], [1.096, 5.216, 15.602], [9.724, 6.911, 10.499], [3.853, 0.072, 10.388], [8.188, 0.898, 6.986], [1.486, 5.811, 5.338], [4.065, 0.255, 11.98], [0.869, 5.935, 12.313], [5.612, 6.841, 7.334], [10.018, 4.666, 8.597], [8.104, 3.416, 9.699], [1.333, 5.284, 18.113], [2.063, 1.444, 7.958], [8.766, 9.214, 10.458], [3.98, 1.221, 6.009], [5.26, 0.381, 6.58], [0.76, 6.857, 7.653], [5.217, 0.581, 8.18], [10.128, 4.132, 6.09], [8.543, 2.496, 7.313], [6.962, 6.324, 8.133], [1.515, 7.2, 6.247], [6.756, 0.891, 6.174], [4.861, 9.972, 9.288], [3.907, 7.675, 12.81], [9.144, 2.316, 10.319], [8.648, 3.706, 12.788], [9.312, 0.175, 6.012], [2.82, 4.296, 12.163], [7.892, 4.829, 11.845], [3.235, 6.892, 11.554], [3.102, 7.544, 6.46], [9.177, 6.991, 13.125], [7.304, 6.117, 14.509], [2.781, 0.798, 12.756], [6.247, 9.708, 10.075], [3.365, 4.11, 13.695], [1.272, 10.43, 10.23], [10.288, 1.795, 9.317], [6.5, 5.437, 9.428], [5.874, 2.694, 12.539], [1.259, 4.335, 6.051], [4.125, 8.691, 8.595], [1.755, 5.552, 9.888], [7.865, 5.227, 7.267], [2.407, 1.551, 6.327], [7.375, 2.69, 13.221], [7.756, 6.604, 17.559], [0.943, 5.465, 8.474], [9.067, 4.085, 7.346], [7.728, 10.308, 9.885], [9.4, 4.289, 14.043], [0.387, 9.993, 7.877], [8.314, 7.672, 10.156], [7.135, 10.069, 15.531], [1.448, 0.438, 5.631], [8.106, 1.117, 10.723], [4.894, 3.48, 13.605], [7.754, 7.709, 8.565], [9.64, 2.874, 11.772], [8.077, 10.421, 8.332], [7.063, 4.376, 10.495], [2.182, 5.612, 11.44], [0.643, 8.482, 5.694], [5.111, 9.277, 6.255], [0.287, 9.986, 6.253], [4.492, 8.036, 7.138], [2.027, 2.975, 5.594], [0.948, 0.635, 8.878], [1.867, 4.512, 7.554], [0.432, 7.606, 15.146], [8.569, 10.034, 21.01], [0.498, 2.87, 17.541], [4.688, 10.028, 22.497], [5.808, 10.234, 17.962], [9.936, 1.248, 18.345], [7.196, 8.888, 13.253], [0.792, 10.343, 18.09], [2.929, 1.056, 14.77], [7.194, 7.203, 11.172], [5.78, 9.172, 14.491], [0.734, 1.273, 22.107], [4.936, 4.624, 18.424], [7.454, 1.286, 20.727], [8.909, 5.263, 16.797], [3.981, 4.85, 16.668], [5.986, 1.28, 22.121], [2.074, 3.919, 16.897], [3.326, 6.518, 21.016], [3.45, 9.991, 18.844], [1.88, 10.02, 22.535], [8.48, 7.705, 16.554], [4.689, 6.522, 22.498], [2.797, 8.319, 17.052], [1.881, 6.518, 22.535], [5.875, 2.826, 18.055], [7.134, 6.534, 22.549], [1.884, 3.019, 22.534], [3.549, 5.572, 14.364], [4.739, 4.778, 20.533], [0.737, 8.271, 22.112], [4.735, 1.276, 20.535], [0.736, 4.771, 22.111], [5.472, 5.934, 15.315], [4.676, 0.293, 14.706], [4.692, 3.03, 22.49], [8.819, 3.041, 18.92], [7.627, 9.579, 17.345], [4.625, 8.299, 18.267], [1.693, 10.247, 15.435], [4.596, 1.32, 18.377], [6.676, 7.826, 18.175], [9.98, 4.666, 18.423], [9.982, 1.285, 20.524], [3.428, 3.188, 18.794], [9.986, 8.279, 20.528], [4.739, 8.27, 20.538], [9.939, 10.034, 22.482], [5.985, 4.78, 22.123], [8.572, 6.534, 21.016], [4.428, 9.197, 12.428], [7.457, 8.282, 20.73], [7.134, 3.032, 22.543], [7.131, 10.032, 22.54], [8.804, 10.014, 18.929], [9.55, 6.076, 15.049], [8.663, 6.308, 18.914], [2.208, 1.271, 20.719], [9.94, 6.529, 22.489], [5.142, 7.745, 15.974], [8.57, 3.035, 21.012], [3.325, 10.022, 21.018], [3.187, 1.229, 16.909], [2.18, 6.977, 15.597], [2.573, 3.128, 14.738], [9.983, 4.782, 20.527], [2.212, 8.269, 20.726], [7.456, 4.787, 20.732], [2.208, 4.77, 20.721], [6.451, 5.562, 17.186], [9.942, 3.03, 22.484], [5.987, 8.278, 22.125], [3.324, 3.022, 21.013], [7.342, 7.179, 12.932], [1.975, 8.893, 10.76], [4.041, 6.497, 18.859], [8.569, 1.089, 16.931], [7.603, 2.662, 17.532], [1.095, 9.031, 13.982], [0.635, 8.549, 12.131], [10.353, 9.974, 11.281], [8.073, 1.066, 15.124], [2.244, 10.072, 17.203], [10.436, 8.839, 18.831], [5.318, 7.067, 13.377], [2.866, 8.002, 13.992], [5.367, 1.201, 12.232]]}, "run_times": ["melt and quench of 2 cells with the learned potential PET-MAD, 64 runs (158 atoms): 1,994 to 8,509 s each on 4 vCPUs (AMD EPYC, Intel Xeon).", "r²SCAN relaxation, 126 runs (158 atoms): 89 to 1,089 s each on 16 vCPUs (AMD EPYC, Intel Xeon).", "HSE06 single point, 4 runs (158 atoms): 384 to 628 s each on 16 vCPUs (AMD EPYC, Intel Xeon)."]}